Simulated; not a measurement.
{"formula": "Cu12Zn3Ga", "space_group": "P4/mmm", "property": "orbital make-up of the electronic states", "method": {"name": "r²SCAN, with Löwdin's projections of the states", "program": "our DFT code", "known_error": "In our tests on 61 crystals, our DFT code and VASP agreed within 0.05 eV on a centre and 1 point on a share nine times in ten, but another choice of orbitals often changes a share by 10 to 60% of itself, and typically moves a centre by 0.1 eV, or by 0.3 for an early metal's d and 0.7 for a metal's p."}, "notes": ["Our DFT code projects the states on free atoms' orbitals, made orthogonal by Löwdin's method, and our own script averages over energy, so counts and shares are approximate.", "A shell's centre is the mean energy of the middle 80% of its filled states, over all its element's atoms, and its marks are the means around their 10% and 90% points. Its count includes its share of the bonds, so a formally empty shell has one too.", "In our tests against measurement (in arXiv:1505.05245 and arXiv:2007.11150), r²SCAN put the d states of Zn and Cd 1.6 to 3.2 eV too high.", "Energies are from the Fermi level, and states are counted down to −12 eV, or −17 for Zn 3d, Ga 4s and Ga 4p. A shell may have gaps between its marks, so its centre is a mean and needn't be a level. Weight in a distant band can pull a mark far out, and the centre too.", "Densities of states are of both spins, and are converged to about 5%, except beside narrow peaks and in dips. Those at the Fermi level are averaged over about 0.1 eV, so beside a steep edge they take in its tail."], "caution": "Some of these results are doubtful; see the notes after them.", "structure": {"cell": {"a": 3.635, "c": 14.487}, "sites": [["Cu", "1a", 0, 0, 0], ["Cu", "1b", 0, 0, 0.5], ["Cu", "2g", 0, 0, 0.249], ["Cu", "4i", 0, 0.5, 0.1244], ["Cu", "4i", 0, 0.5, 0.3741], ["Zn", "1c", 0.5, 0.5, 0], ["Zn", "2h", 0.5, 0.5, 0.2488], ["Ga", "1d", 0.5, 0.5, 0.5]], "relaxed_in": "r²SCAN", "starting_structure": "a calculated one from the Alexandria database"}, "values": {"filled_shells": {"Cu 3d": {"electrons_per_atom": 9.8, "centre_eV": -3.29, "lower_mark_eV": -4.6, "upper_mark_eV": -2.2}, "Zn 3d": {"electrons_per_atom": 10.0, "centre_eV": -7.74, "lower_mark_eV": -8.0, "upper_mark_eV": -7.0}, "Ga 4s": {"electrons_per_atom": 1.4, "centre_eV": -7.14, "lower_mark_eV": -10.2, "upper_mark_eV": -1.5}, "Ga 4p": {"electrons_per_atom": 2.9, "centre_eV": -4.17, "lower_mark_eV": -7.8, "upper_mark_eV": -0.6}}, "states_at_the_fermi_level_per_eV_per_atom": 0.26, "mean_states_per_eV_per_atom_in_ranges_from_the_fermi_level": {"−1.5 to 0 eV": 0.28, "−0.3 to 0 eV": 0.27, "0 to 0.3 eV": 0.28, "0 to 1.5 eV": 0.25}, "shares_at_the_fermi_level_percent": {"Cu 3d": 25, "Ga 4p": 11, "Ga 4s": 2, "the rest": 62}, "states_at_the_fermi_level_per_eV_per_atom_of_its_element": {"Cu 3d": 0.087, "Zn 3d": 0.006, "Ga 4s": 0.078, "Ga 4p": 0.46}}, "ground_state": {"method": "r²SCAN", "program": "our DFT code", "energy_above_hull_meV_per_atom": 4, "magnetic_order": "none"}, "notes_on_the_results": {"notes": ["Within 1.5 eV of the Fermi level the density of states, per eV and atom and averaged over about 0.1 eV, is highest (0.35) at −0.80 eV. Within 1.5 eV of the Fermi level it is lowest (0.18) at +1.45 eV.", "The rest of the states lies in shells that aren't named, such as most elements' outer s, or in no orbital, as between the atoms. At the Fermi level it is so large that the named shells are a poor description. Most metals' empty p shells aren't projected on, so their neighbours' counts and shares take in part of that weight."]}, "run_times": {"this_property": ["Our DFT code, r²SCAN single point with density of states (16 atoms, 300 k-points, 1,620-point k-mesh for the density of states): 23 s on 16 vCPUs (AMD EPYC)."]}}